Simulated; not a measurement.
{"series": "Ni adatoms on Cu(100), under strain", "what_changes": "the biaxial strain", "about": "These values are gathered from the members' own records, and the series may have further members that aren't given here. A pair of members is compared in the methods that have both. The methods disagree on it if two put it in opposite orders, each by more than any stated margin, and it's otherwise too close to tell if one is within that margin. Signs are counted likewise. A percentage is null where the mean size is within the margin. Agreement between methods doesn't show that they're right.", "quantities": [{"quantity": "barrier for hopping, in the easiest direction, in eV", "methods_and_checks": [{"for": ["3% of biaxial compression", "1.5% of biaxial compression", "1.5% of biaxial tension", "3% of biaxial tension"], "about": "Plane-wave PAW in the DFT code. Sites and paths were searched on a learned potential that was corrected to each member's first method, and were converged in every semilocal one, while any hybrid's values are single points. A barrier for hopping is the highest saddle on the lowest route that was found from the adatom's lowest site to a copy of it, less that site's energy. On flat faces, mostly of metals, r²SCAN+rVV10's barriers have a median error of 26% against 87 measurements, which misses our mark of 20%. No strained, capped, alloyed or partly covered metal was among them."}, {"for": ["no strain"], "about": "Plane-wave PAW in the DFT code. Sites and paths were searched on a learned potential that was corrected to each member's first method, and were converged in every semilocal one, while any hybrid's values are single points. A barrier for hopping is the highest saddle on the lowest route that was found from the adatom's lowest site to a copy of it, less that site's energy. On flat faces, mostly of metals, r²SCAN+rVV10's barriers have a median error of 26% against 87 measurements, which misses our mark of 20%."}], "members": [{"member": "3% of biaxial compression", "r²SCAN+rVV10": 0.579, "PBEsol": 0.76, "RPBE": 0.669}, {"member": "1.5% of biaxial compression", "r²SCAN+rVV10": 0.627, "PBEsol": 0.814, "RPBE": 0.713}, {"member": "no strain", "r²SCAN+rVV10": 0.678, "PBEsol": 0.863, "RPBE": 0.749}, {"member": "1.5% of biaxial tension", "r²SCAN+rVV10": 0.715, "PBEsol": 0.905, "RPBE": 0.774}, {"member": "3% of biaxial tension", "r²SCAN+rVV10": 0.748, "PBEsol": 0.946, "RPBE": 0.799}], "agreement": {"margin": 0.02, "all methods": {"on_each_member's_sign": {"agree": 5, "disagree": 0}, "on_each_pair's_order": {"agree": 10, "disagree": 0}}, "PBEsol against r²SCAN+rVV10": {"on_each_member's_sign": {"agree": 5, "disagree": 0}, "on_each_pair's_order": {"agree": 10, "disagree": 0}, "mean_difference": 0.188, "mean_absolute_difference_as_percent_of_the_mean_size": 28.1, "mean_absolute_difference_in_changes_between_members_as_percent_of_their_mean_size": 9.2}, "RPBE against r²SCAN+rVV10": {"on_each_member's_sign": {"agree": 5, "disagree": 0}, "on_each_pair's_order": {"agree": 10, "disagree": 0}, "mean_difference": 0.0714, "mean_absolute_difference_as_percent_of_the_mean_size": 10.7, "mean_absolute_difference_in_changes_between_members_as_percent_of_their_mean_size": 24.6}}}, {"quantity": "adsorption energy, in eV", "methods_and_checks": ["Plane-wave PAW in the DFT code. Sites and paths were searched on a learned potential that was corrected to each member's first method, and were converged in every semilocal one, while any hybrid's values are single points. An adsorption energy is from the clean slab and the free atom, and is negative where the atom binds. Against 26 measured adsorption energies of metal atoms, nearly all on metals, r²SCAN+rVV10's median error is 26% (0.53 eV; always guessing the measured median gives 15%), and it binds too strongly in 21. That misses our mark of 10%."], "members": [{"member": "3% of biaxial compression", "r²SCAN+rVV10": -3.387, "PBEsol": -4.052, "RPBE": -2.954}, {"member": "1.5% of biaxial compression", "r²SCAN+rVV10": -3.407, "PBEsol": -4.077, "RPBE": -2.944}, {"member": "no strain", "r²SCAN+rVV10": -3.425, "PBEsol": -4.091, "RPBE": -2.958}, {"member": "1.5% of biaxial tension", "r²SCAN+rVV10": -3.469, "PBEsol": -4.125, "RPBE": -2.984}, {"member": "3% of biaxial tension", "r²SCAN+rVV10": -3.493, "PBEsol": -4.147, "RPBE": -3.003}], "agreement": {"margin": 0.02, "all methods": {"on_each_member's_sign": {"agree": 5, "disagree": 0}, "on_each_pair's_order": {"agree": 6, "disagree": 0, "too_close_to_tell": 4}}, "PBEsol against r²SCAN+rVV10": {"on_each_member's_sign": {"agree": 5, "disagree": 0}, "on_each_pair's_order": {"agree": 8, "disagree": 0, "too_close_to_tell": 2}, "mean_difference": -0.662, "mean_absolute_difference_as_percent_of_the_mean_size": 19.3, "mean_absolute_difference_in_changes_between_members_as_percent_of_their_mean_size": 15.3}, "RPBE against r²SCAN+rVV10": {"on_each_member's_sign": {"agree": 5, "disagree": 0}, "on_each_pair's_order": {"agree": 6, "disagree": 0, "too_close_to_tell": 4}, "mean_difference": 0.468, "mean_absolute_difference_as_percent_of_the_mean_size": 13.6, "mean_absolute_difference_in_changes_between_members_as_percent_of_their_mean_size": 49.6}}}, {"quantity": "barrier for exchange with a surface atom, in eV", "methods_and_checks": [{"for": ["1.5% of biaxial compression", "1.5% of biaxial tension", "3% of biaxial tension"], "about": "Plane-wave PAW in the DFT code. Sites and paths were searched on a learned potential that was corrected to each member's first method, and were converged in every semilocal one, while any hybrid's values are single points. In an exchange the adatom takes a surface atom's place, and that atom becomes the adatom. On flat faces, mostly of metals, r²SCAN+rVV10's barriers have a median error of 26% against 87 measurements, which misses our mark of 20%. No strained, capped, alloyed or partly covered metal was among them."}, {"for": ["no strain"], "about": "Plane-wave PAW in the DFT code. Sites and paths were searched on a learned potential that was corrected to each member's first method, and were converged in every semilocal one, while any hybrid's values are single points. In an exchange the adatom takes a surface atom's place, and that atom becomes the adatom. On flat faces, mostly of metals, r²SCAN+rVV10's barriers have a median error of 26% against 87 measurements, which misses our mark of 20%."}], "members": [{"member": "1.5% of biaxial compression", "r²SCAN+rVV10": 0.991, "PBEsol": 0.972, "RPBE": 0.828}, {"member": "no strain", "r²SCAN+rVV10": 0.823, "PBEsol": 0.785, "RPBE": 0.67}, {"member": "1.5% of biaxial tension", "r²SCAN+rVV10": 0.653, "PBEsol": 0.6, "RPBE": 0.517}, {"member": "3% of biaxial tension", "r²SCAN+rVV10": 0.505, "PBEsol": 0.446, "RPBE": 0.386}], "agreement": {"margin": 0.02, "all methods": {"on_each_member's_sign": {"agree": 4, "disagree": 0}, "on_each_pair's_order": {"agree": 6, "disagree": 0}}, "PBEsol against r²SCAN+rVV10": {"on_each_member's_sign": {"agree": 4, "disagree": 0}, "on_each_pair's_order": {"agree": 6, "disagree": 0}, "mean_difference": -0.0422, "mean_absolute_difference_as_percent_of_the_mean_size": 5.7, "mean_absolute_difference_in_changes_between_members_as_percent_of_their_mean_size": 8.3}, "RPBE against r²SCAN+rVV10": {"on_each_member's_sign": {"agree": 4, "disagree": 0}, "on_each_pair's_order": {"agree": 6, "disagree": 0}, "mean_difference": -0.143, "mean_absolute_difference_as_percent_of_the_mean_size": 19.2, "mean_absolute_difference_in_changes_between_members_as_percent_of_their_mean_size": 9.2}}}]}